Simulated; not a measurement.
{"formula": "MgS", "space_group": "Fm-3m", "property": "the optical frequencies, with the atoms that move in each", "method": {"name": "lattice dynamics at Γ, starting from the crystal as relaxed in r²SCAN0", "program": "our DFT code", "run_in": "r²SCAN0", "as_run": ["Our DFT code calculated the vibrations at Γ by perturbation theory in r²SCAN0, for the relaxed crystal."], "in_general": "The harmonic frequencies at the zone centre of the primitive cell are calculated in the ground state's own method and magnetic order, for a metal or an insulator. They leave out the longitudinal shift, anharmonicity and the rest of the zone, so they can't show that a crystal is stable. Against 15 or more crystals' measurements, r²SCAN's and HSE06's highest frequency was typically 2 or 3% off, more if soft. Our DFT code gives the force constants, or VASP the forces on displaced atoms, from which our own scripts take them. The scripts impose the crystal's symmetry and the acoustic sum rule, and find the modes."}, "notes": ["Our DFT code calculated the vibrations at Γ by perturbation theory in r²SCAN0, for the relaxed crystal."], "values": {"lowest_optical_vibration_at_Γ_in_cm⁻¹": 239, "highest_vibration_at_Γ_without_the_longitudinal_shift_in_cm⁻¹": 239}, "structure": {"cell": {"a": 5.189}, "sites": [["Mg", "4a", 0, 0, 0], ["S", "4b", 0.5, 0.5, 0.5]], "relaxed_in": "r²SCAN0", "starting_structure": "a measured one from the Crystallography Open Database"}, "notes_on_the_results": {"notes": ["Optical vibrations at Γ in cm⁻¹: 239 (×3). Its kinetic energy is 57% Mg and 43% S. In a polar crystal these are the transverse frequencies.", "Each element's frequency in cm⁻¹, if one of its atoms moved in every primitive cell, all in step, with the other atoms held, as a root mean square over sites and directions: Mg 180 and S 157. That leaves out the forces between an atom and its own copies, the nearest 3.7 Å away, so an atom that moved alone could be far faster. The root mean square of all the frequencies at Γ, with the three acoustic ones as zero, is 169 cm⁻¹."]}, "run_times": {"this_calculation": ["Our DFT code, r²SCAN0 DFPT Γ-point phonons with their ground state (2 atoms, 6×6×6 k-mesh): 15 s on 16 vCPUs (Intel Xeon)."]}}